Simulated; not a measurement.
{"formula": "TiAlGe", "space_group": "P4/nmm", "property": "electric field gradients and quadrupole couplings", "method": {"name": "r²SCAN", "program": "dft", "known_error": "In our tests on 74 crystals, 83 quadrupole couplings of various elements lay typically 10% from the measured ones, and within 25% four times in five, though small ones can be far off."}, "notes": ["The gradients are for atoms at rest. Vzz is the tensor's principal value of largest size. A coupling is the size of eQVzz/h, for the isotope's tabulated quadrupole moment Q (Stone, IAEA, INDC(NDS)-0833, 2021)."], "caution": "Some of these results are doubtful; see the notes after them.", "values": {"sites": {"Ti": {"Vzz_1e21_V_per_m2": 1.57, "asymmetry": 0.0, "isotope": "49Ti", "quadrupole_coupling_size_MHz": 9.39, "highest_NQR_line_MHz": 2.01}, "Al": {"Vzz_1e21_V_per_m2": -3.17, "asymmetry": 0.0, "Vzz_axis": "along c (towards a neighbouring Ge)", "isotope": "27Al", "quadrupole_coupling_size_MHz": 11.2, "highest_NQR_line_MHz": 3.37}, "Ge": {"Vzz_1e21_V_per_m2": -6.26, "asymmetry": 0.0, "isotope": "73Ge", "quadrupole_coupling_size_MHz": 29.7, "highest_NQR_line_MHz": 4.94}}}, "structure": {"origin_choice": 2, "cell": {"a": 3.935, "c": 6.441}, "sites": [["Ti", "2a", 0.75, 0.25, 0], ["Al", "2c", 0.25, 0.25, 0.3199], ["Ge", "2c", 0.25, 0.25, 0.7101]], "relaxed_in": "r²SCAN", "starting_structure": "a calculated one from the Alexandria database"}, "ground_state": {"method": "r²SCAN", "program": "dft", "energy_above_hull_meV_per_atom": 49, "magnetic_order": "none"}, "notes_on_the_results": {"notes": ["By Löwdin's projections, Al's p orbital along the axis of Vzz holds 0.80 electrons, and the two across it 0.60 each on average. These counts move charge from anions to cations, so they compare only between sites with like neighbours, and to about 0.03 electron. In our tests such counts followed large changes of a gradient, but not always those of about 10%.", "At Ti and Ge, a coarser mesh of k-points may change the gradient by up to a quarter, or by 0.04 × 10²¹ V/m² where it is small."]}, "run_times": {"this_property": ["r²SCAN single point with electric field gradients (6 atoms, 3,872 k-points): 10 s on 16 vCPUs (Intel Xeon).", "r²SCAN single point with electric field gradients (6 atoms, 1,792 k-points): 15 s on 4 vCPUs (Intel Xeon).", "r²SCAN single point (6 atoms, 968 k-points): 15 s on 4 vCPUs (Intel Xeon).", "Together these used 4.7 vCPU-minutes."]}}